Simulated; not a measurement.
{"formula": "K5SnBi3", "space_group": "P2_1/c", "property": "electric field gradients and quadrupole couplings", "method": {"name": "r²SCAN+rVV10", "program": "dft", "known_error": "In our tests on 74 crystals, 83 quadrupole couplings of various elements lay typically 10% from the measured ones, and within 25% four times in five, though small ones can be far off."}, "notes": ["The gradients are for atoms at rest. Vzz is the tensor's principal value of largest size. A coupling is the size of eQVzz/h, for the isotope's tabulated quadrupole moment Q (Stone, IAEA, INDC(NDS)-0833, 2021, and for Bi arXiv:2503.19488). A site's number counts its element's sites in the structure's order. The gradients are calculated with harder PAW data than usual, which can change the gradients at elements other than Bi by about a tenth.", "Spin–orbit coupling is left out, which can move the gradients at and beside Sn and Bi. In our tests it moved some heavy elements' by next to nothing, and Bi's in Bi₂Se₃ by over half.", "The remaining notes are on the crystal's structure and ground state.", "Without spin–orbit coupling, the gap in r²SCAN+rVV10 of a compound of Pb, Bi or Po can be far wider than the real one, as it is in PbTe and Bi₂Te₃.", "With spin–orbit coupling a gap in r²SCAN+rVV10 is usually too narrow, so it needn't be nearer the real one than the gap without."], "caution": "Some of these results are doubtful; see the notes after them.", "structure": {"cell": {"a": 10.039, "b": 8.74, "c": 19.103, "beta": 121.48}, "sites": [["K", "4e", 0.0017, 0.1823, 0.4223], ["K", "4e", 0.0594, 0.5015, 0.7565], ["K", "4e", 0.2966, 0.4995, 0.5886], ["K", "4e", 0.3158, 0.1645, 0.7396], ["K", "4e", 0.4103, 0.5163, 0.077], ["Sn", "4e", 0.3377, 0.6465, 0.4114], ["Bi", "4e", 0.0731, 0.7358, 0.9192], ["Bi", "4e", 0.3487, 0.7393, 0.2679], ["Bi", "4e", 0.3525, 0.1942, 0.9333]], "relaxed_in": "r²SCAN+rVV10", "starting_structure": "a measured one from the Crystallography Open Database"}, "values": {"sites": {"K1": {"Vzz_1e21_V_per_m2": -0.79, "asymmetry": 0.79, "isotope": "39K", "quadrupole_coupling_size_MHz": 1.16, "highest_NQR_line_MHz": 0.636}, "K2": {"Vzz_1e21_V_per_m2": 2.26, "asymmetry": 0.79, "isotope": "39K", "quadrupole_coupling_size_MHz": 3.29, "highest_NQR_line_MHz": 1.81}, "K3": {"Vzz_1e21_V_per_m2": 1.79, "asymmetry": 0.93, "isotope": "39K", "quadrupole_coupling_size_MHz": 2.61, "highest_NQR_line_MHz": 1.48}, "K4": {"Vzz_1e21_V_per_m2": 0.63, "asymmetry": 0.81, "isotope": "39K", "quadrupole_coupling_size_MHz": 0.923, "highest_NQR_line_MHz": 0.509}, "K5": {"Vzz_1e21_V_per_m2": -2.56, "asymmetry": 0.67, "isotope": "39K", "quadrupole_coupling_size_MHz": 3.73, "highest_NQR_line_MHz": 2.0}, "Sn": {"Vzz_1e21_V_per_m2": -5.52, "asymmetry": 0.54}, "Bi1": {"Vzz_1e21_V_per_m2": 86.1, "asymmetry": 0.23, "Vzz_axis": "towards a neighbouring Sn", "isotope": "209Bi", "quadrupole_coupling_size_MHz": 878, "highest_NQR_line_MHz": 146}, "Bi2": {"Vzz_1e21_V_per_m2": 88.3, "asymmetry": 0.06, "Vzz_axis": "towards a neighbouring Sn", "isotope": "209Bi", "quadrupole_coupling_size_MHz": 901, "highest_NQR_line_MHz": 150}, "Bi3": {"Vzz_1e21_V_per_m2": -81.9, "asymmetry": 0.47, "Vzz_axis": "at 88° to its shortest bond (to Sn)", "isotope": "209Bi", "quadrupole_coupling_size_MHz": 836, "highest_NQR_line_MHz": 137}}}, "ground_state": {"method": "r²SCAN+rVV10", "program": "dft", "energy_above_hull_meV_per_atom": 7, "magnetic_order": "none"}, "notes_on_the_results": {"notes": ["By Löwdin's projections, Bi1's p orbital along the axis of Vzz holds 1.06 electrons, and the two across it 1.64 each on average; Bi2's p orbital along the axis of Vzz holds 1.05 electrons, and the two across it 1.63 each on average; Bi3's p orbital along the axis of Vzz holds 1.69 electrons, and the two across it 1.17 each on average. These counts move charge from anions to cations, so they compare only between sites with like neighbours, and to about 0.03 electron. In our tests such counts followed large changes of a gradient, but not always those of about 10%.", "Where the asymmetry is near 1, Vzz's sign and axis say little."]}, "run_times": {"this_property": ["r²SCAN+rVV10 single point with electric field gradients (36 atoms, 36 k-points, 800 eV cutoff): 2.5 min on 16 vCPUs (AMD EPYC).", "r²SCAN+rVV10 single point (36 atoms, 36 k-points): 67 s on 16 vCPUs (AMD EPYC).", "Together these used 58 vCPU-minutes."]}}